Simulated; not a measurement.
{"formula": "CsNa4Cu3Cl12", "space_group": "Im-3", "property": "magnetic ordering temperature, exchange couplings and magnons", "method": {"name": "r²SCAN linear response, with a classical Monte Carlo", "program": "The DFT code and UppASD 6.0.2"}, "notes": ["These values belong to the calculated collinear order, which may well not be the real one, and another order would have others.", "The spins are turned slightly, with all the electrons free to relax, and the energy is mapped on E = −Σ J e·e over pairs of unit vectors, so a positive J favours parallel spins.", "The model leaves out anisotropy, which can hold a collinear order against a small gain.", "The Curie–Weiss temperature is much rougher than an ordering temperature, and can have the wrong sign where couplings compete.", "A coupling's neighbours are the number of such pairs that an atom of its first site has, on average.", "The remaining notes are on the crystal's structure and ground state.", "Without a U, r²SCAN+rVV10 can turn an insulating oxide or halide with moments into a metal.", "r²SCAN+rVV10 can give a metal moments that are too large, or that the real one lacks, and can choose the wrong order."], "caution": "Some of these results are doubtful; see the notes after them.", "values": {"curie_temperature_K": null, "mean_field_temperature_K": null, "curie_weiss_temperature_K": 4.6, "model_keeps_the_order": false, "magnon_bandwidth_meV": null, "mean_spins_with_what_they_induce_μB": {"Cu": 0.67}, "chief_couplings": [{"pair": "Cu–Cu", "distance_Å": 4.9, "neighbours": 4, "spins": "67% opposed", "J_meV": -0.04}, {"pair": "Cu–Cu", "distance_Å": 6.93, "neighbours": 8, "spins": "67% opposed", "J_meV": 0.02}, {"pair": "Cu–Cu", "distance_Å": 9.81, "neighbours": 2, "spins": "parallel", "J_meV": 0.58}, {"pair": "Cu–Cu", "distance_Å": 9.81, "neighbours": 4, "spins": "parallel", "J_meV": 0.0}]}, "structure": {"cell": {"a": 9.805}, "sites": [["Cs", "2a", 0, 0, 0], ["Na", "8c", 0.25, 0.25, 0.25], ["Cu", "6b", 0, 0.5, 0.5], ["Cl", "24g", 0, 0.1601, 0.3367]], "relaxed_in": "r²SCAN+rVV10", "starting_structure": "a calculated one from the Alexandria database"}, "ground_state": {"method": "r²SCAN+rVV10", "program": "dft", "energy_above_hull_meV_per_atom": 51, "magnetic_order": "ferrimagnetic", "kind_of_order_is_decided_in_this_method": false}, "notes_on_the_results": {"notes": ["An oxide or a halide without a gap is often a false metal, whose couplings can be far from the real crystal's.", "In this calculation it is a metal.", "All of one atom's couplings add up to: Cu +1.22 meV. In such a sum each counts as positive where it favours this order. The model fades them out between 12 and 24 Å, and each sum is of the faded ones, though the chief couplings are given whole. In the model, parallel spins lie 0.02 meV per spin above this order, with the structure held.", "Cooled in UppASD, the model ends in another collinear order, 0.12 meV per spin below this order. That gain is 16.7% of the cooled state's energy. In that state the Cu–Cu pairs at 4.90 Å that are parallel in this order have a mean cosine of −1.00, and the Cu–Cu pairs at 6.93 Å that are opposed in this order have a mean cosine of +1.00.", "In a classical Monte Carlo (UppASD) the cooled state orders at 3.5 K, against 5.6 K in mean field. Since that state isn't the collinear order that was calculated, neither of its temperatures is given as a value. Couplings from small turns may not hold so far from the calculated order, so they suggest only that turning some spins would lower it. Moments this small change their size as they turn, which the model leaves out, so the temperatures may be wrong by a factor of two or more. In a ferrimagnet the Curie–Weiss temperature describes only the susceptibility far above the transition, and says little about the transition itself.", "The response is on a k-mesh of 216 points, with a smearing of 0.1 eV.", "A metal's distant couplings converge slowly. In our test on 142 metals of up to 16 atoms, by the force theorem, a k-mesh 1.5 times as fine, with the couplings faded out by 36 Å, changed the mean-field temperature by a median 1%. It changed those stiffnesses and magnon speeds that we would give as values by a median 3%, and one in ten by over 14%, and it reversed the order's stability against small turns in 9 of the metals.", "The remaining notes are on the crystal's structure and ground state.", "The magnetic order is undecided, since the lowest states are too close to rank with confidence.", "The ground state's Fermi level lies less than 0.1 eV above a gap of about 0.5 eV, with 2 electrons between them for every 20 atoms, and less than 0.1 eV below a gap of about 0.9 eV, with 1 hole between them for every 20 atoms."]}, "run_times": {"this_property": ["r²SCAN single point (20 atoms, 32 k-points, spin-polarised, light settings): 39 s on 4 vCPUs (Intel Xeon).", "r²SCAN single point with exchange couplings (20 atoms, 6×6×6 k-mesh, spin-polarised): 8.8 min on 16 vCPUs (Intel Xeon).", "UppASD, classical Heisenberg Monte Carlo temperature scan with the model's ground state (3 spins and 516 couplings per cell, supercells of some thousands of spins): 3.9 min on 2 vCPUs (AMD EPYC).", "Together these used 2.5 vCPU-hours."]}}